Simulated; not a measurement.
{"formula": "Ti3PdPt2ZnIn2", "space_group": "Amm2", "property": "altermagnetism and spin splitting", "method": {"name": "r²SCAN", "program": "dft", "known_error": "Its classing of a given order agreed with a second analysis for all 137 antiferromagnets in our tests, so it is as sure as the calculated order and structure."}, "notes": ["In the calculated order, spins are parallel out to 3.92 Å, and opposed in all of the Ti2–Ti2 pairs at 4.19 Å and in all of the Ti1–Ti2 pairs at 4.20 Å. An element's sites are numbered as they come in the structure. The real crystal's pattern can be another.", "The values leave out spin–orbit coupling.", "The remaining notes are on the crystal's structure and ground state.", "r²SCAN can give a metal moments that are too large, or that the real one lacks, and can choose the wrong order."], "structure": {"cell": {"a": 2.988, "b": 13.078, "c": 7.644}, "sites": [["Ti", "2a", 0, 0, 0], ["Ti", "4d", 0, 0.184, 0.405], ["Pd", "2a", 0, 0, 0.5771], ["Pt", "4e", 0.5, 0.166, 0.1052], ["Zn", "2b", 0.5, 0, 0.3048], ["In", "4e", 0.5, 0.1403, 0.7471]], "relaxed_in": "r²SCAN", "starting_structure": "a calculated one from the Open Quantum Materials Database"}, "values": {"is_altermagnet": false, "largest_spin_moment_within_a_sphere_μB": 0.53}, "ground_state": {"method": "r²SCAN", "program": "dft", "energy_above_hull_meV_per_atom": 31, "magnetic_order": "antiferromagnetic"}, "notes_on_the_results": {"notes": ["It isn't an altermagnet, since a translation takes one spin's atoms to the other's, which makes the two spins' bands the same at every k-point. None of the orders that were searched is one."]}}